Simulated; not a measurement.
{"formula": "Tl2UTe3O12", "space_group": "R-3m", "property": "Bader charges", "method": {"name": "r²SCAN, with Bader's analysis of the density", "program": "our DFT code", "known_error": "In our tests on over 100 crystals, our DFT code's and VASP's mean charges of an element differed by 0.01 e in the median, and by about 0.3 e at most, in perchlorates, where our DFT code's match a calculation with all the electrons."}, "notes": ["A Bader charge is not an oxidation state: in a salt it's usually smaller, and in an alloy it also counts how the atoms share the space.", "Our own script averages the atoms' charges, and gives any maximum of the density on a bond between two like atoms of a non-metal or metalloid to those atoms.", "Electrons between the atoms, as in an electride, count as an atom's unless the density has a maximum there.", "The values leave out spin–orbit coupling.", "The remaining notes are on the crystal's structure and ground state.", "A partly filled 5f shell has several states in r²SCAN, and a calculation can end in one that is up to 0.1 eV per atom above the lowest, with another gap and another ranking of the magnetic orders.", "The ground state's moments on uranium are the spins alone, without the orbital moments that spin–orbit coupling brings. The real moments on uranium, and their order, may be quite different, or they may vanish.", "r²SCAN can give a metal moments that are too large, or that the real one lacks, and can choose the wrong order."], "caution": "The crystal's structure or ground state is in some doubt; see the notes after the results.", "values": {"mean_charges_e": {"Tl": 0.87, "U": 2.85, "Te": 3.33, "O": -1.22}, "mean_basin_volumes_Å3": {"Tl": 34.8, "U": 15.6, "Te": 9.1, "O": 15.2}}, "structure": {"cell": {"a": 7.336, "c": 18.935}, "sites": [["Tl", "6c", 0, 0, 0.3918], ["U", "3a", 0, 0, 0], ["Te", "9d", 0.5, 0, 0.5], ["O", "18h", 0.1363, 0.8637, 0.9332], ["O", "18h", 0.1312, 0.8688, 0.184]], "relaxed_in": "r²SCAN", "starting_structure": "a calculated one from the Alexandria database"}, "ground_state": {"method": "r²SCAN", "program": "our DFT code", "energy_above_hull_meV_per_atom": 33, "magnetic_order": "antiferromagnetic", "kind_of_order_is_decided_in_this_method": false}, "notes_on_the_results": {"notes": ["The remaining notes are on the crystal's structure and ground state.", "The magnetic order is undecided, since the lowest states are too close to rank with confidence.", "The ground state's Fermi level lies about 0.7 eV above a gap of about 1.8 eV, with 4 electrons between them for every 36 atoms. r²SCAN puts the filled 5f levels of uranium too high and the empty ones too low, which can close a gap. Such salts are usually insulators, so the real crystal may well have a gap."]}, "run_times": {"this_property": ["Our DFT code, r²SCAN single point with Bader charges (36 atoms, 216 k-points, spin-polarised): 3.7 min on 16 vCPUs (Intel Xeon)."]}}